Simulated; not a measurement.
{"formula": "YUAsO", "space_group": "P4/nmm", "property": "band gap", "method": {"name": "HSE06, without phonons or spin–orbit coupling", "program": "dft", "known_error": "In our tests HSE06 left no gap in two magnets that are measured to have one of about 1 eV or more."}, "notes": ["The calculation keeps the crystal's symmetry, so it could miss a gap that needs orbitals or charges to order, or atoms to pair.", "The remaining notes are on the crystal's structure and ground state.", "A partly filled 5f shell has several states in r²SCAN, and a calculation can end in one that is up to 0.1 eV per atom above the lowest, with another gap and another ranking of the magnetic orders. In our tests, r²SCAN's volumes for metals with moments on uranium ran from 4% too small to 7% too large.", "DFT can miss strong correlation in the 5f bands of uranium, so the real states at the Fermi level may be quite different.", "r²SCAN can give a metal moments that are too large, or that the real one lacks, and can choose the wrong order."], "caution": "The crystal's structure or ground state is in some doubt; see the notes after the results.", "values": {"band_gap_eV": 0.0}, "structure": {"origin_choice": 2, "cell": {"a": 4.259, "c": 8.946}, "sites": [["Y", "2a", 0.75, 0.25, 0], ["U", "2c", 0.25, 0.25, 0.376], ["As", "2c", 0.25, 0.25, 0.7823], ["O", "2b", 0.75, 0.25, 0.5]], "relaxed_in": "r²SCAN", "starting_structure": "a calculated one from the Open Quantum Materials Database"}, "ground_state": {"method": "r²SCAN", "program": "dft", "energy_above_hull_meV_per_atom": 439, "band_gap_eV": 0.0, "band_gap_with_spin_orbit_eV": 0.0, "magnetic_order": "antiferromagnetic", "kind_of_order_is_decided_in_this_method": false}, "notes_on_the_results": {"notes": ["The remaining notes are on the crystal's structure and ground state.", "The ground state's moments on uranium are the spins alone, without the orbital moments that spin–orbit coupling brings. The real moments on uranium, and their order, may be quite different, and in many such metals they vanish.", "The magnetic order is undecided, since the lowest states are too close to rank with confidence."]}, "run_times": {"this_property": ["HSE06 single point with band energies (16 atoms, 50 k-points, bands at 8 k-points, spin-polarised): 26 min on 16 vCPUs (Intel Xeon).", "HSE06 single point with band energies, 3 runs (16 atoms, 50 k-points, bands at 8 k-points, spin-polarised): 8.6 to 29 min each on 32 vCPUs (Intel Xeon), summing to 55 min.", "PBEsol+U single point, 3 runs (16 atoms, 16 k-points, spin-polarised): 57 to 68 s each on 4 vCPUs (Intel Xeon), summing to 3.2 min.", "PBEsol+U search for the lowest filling of the orbitals (16 atoms, 16 k-points, spin-polarised, light settings): 3.0 min on 4 vCPUs (Intel Xeon).", "Together these used 37 vCPU-hours."]}}